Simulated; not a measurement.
{"formula": "CrSnO4", "space_group": "C2/m", "property": "band gap", "method": {"name": "HSE06, without phonons or spin–orbit coupling, but for the values that name the coupling", "program": "dft", "known_error": "In our tests on 44 magnetic insulators of 3d metals, HSE06 missed the measured gap, mostly an edge of absorption, by 0.7 eV on average, and was usually too wide."}, "notes": ["HSE06's band edges were sought on its k-mesh, at points where the ground state's bands lie at or near their edges, and where its own levels pointed to a narrower gap. So a place that symmetry doesn't fix is usually taken from those bands, and is only rough.", "HSE06 can hold up moments and open a false gap in a compound that is really a metal, as many with one d electron or a mixed valence are.", "That is with the moments along c, and is only an estimate, since a magnet's band edges may be other states in the two methods.", "Coordinates of k are in the reciprocal axes of the conventional cell.", "The remaining notes are on the crystal's structure and ground state.", "r²SCAN+U can choose the wrong magnetic order, or give one to a crystal that really has none.", "With a U, an order of the d orbitals can distort a crystal far more than it really does."], "values": {"band_gap_eV": 1.91, "gap_type": "direct", "valence_top_at": "near k = (0.51, 0, −0.3)", "conduction_bottom_at": "near k = (0.51, 0, −0.3)", "least_direct_gap_eV": 1.91, "band_gap_with_spin_orbit_eV": 1.91, "sizes_of_the_largest_moments_within_atomic_spheres_μB": {"Cr": 1.77}}, "structure": {"cell": {"a": 6.552, "b": 6.492, "c": 3.063, "beta": 91.56}, "sites": [["Cr", "2a", 0, 0, 0], ["Sn", "2d", 0, 0.5, 0.5], ["O", "4g", 0, 0.2942, 0], ["O", "4i", 0.1825, 0, 0.4882]], "relaxed_in": "r²SCAN+U (U = 1 eV on Cr)", "starting_structure": "a calculated one, made by putting other elements into a structure from the Materials Project or the Crystallography Open Database and relaxing it with the learned potential PET-OMat"}, "ground_state": {"method": "r²SCAN+U", "program": "dft", "energy_above_hull_meV_per_atom": 80, "band_gap_eV": 0.33, "band_gap_with_spin_orbit_eV": 0.33, "magnetic_order": "ferromagnetic"}, "notes_on_the_results": {"notes": ["Both edges belong to the majority spin.", "Spin–orbit coupling doesn't change the gap in r²SCAN+U on this structure, and so is taken not to change HSE06's.", "The coupling changes the ground state's gap, and its direct gaps on average, by so little that the bands are taken not to be inverted by it.", "The remaining notes are on the crystal's structure and ground state.", "The crystal's relaxation began in space group Cmmm with 6 atoms in the primitive cell, and didn't keep that symmetry.", "Another structure of this formula, one from Alexandria in space group P2_1/c, lies 11 meV per atom below the crystal."]}, "run_times": {"this_property": ["HSE06 single point with band energies (6 atoms, 128 k-points, bands at 3 k-points, spin-polarised): 20 s on 16 vCPUs (AMD EPYC)."]}}